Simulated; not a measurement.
{"formula": "AuInGa2", "space_group": "R3m", "property": "relaxed structure and formation energy", "method": {"name": "r²SCAN", "program": "dft", "known_error": "On alloys and other crystals with few anions or none in our tests, it missed measured formation enthalpies by 0.05 eV per atom and volumes by 1.5% on average. Its competing phases and elements may have used any of our builds. Put on one zero, their energies agreed within 0.13 meV per atom in nine of ten, but about one magnetic run in fifty ended in another state."}, "notes": ["A learned potential took the relaxation's first steps, and DFT finished it. No distortion of lower symmetry was looked for, except any that an order of spins or orbitals brings, so the crystal may be unstable against one.", "The values with spin–orbit coupling rest on a further run, with no atom moved. All the others leave it out.", "The hull is built from a list of measured and predicted phases of these elements, in the same method. Most of those were relaxed by a learned potential and then loosely by DFT, which in a few left the potential's cell as it was.", "In our tests the cohesive energies of 22 transition metals missed by 0.4 eV per atom on average, and a compound carries its elements' errors in proportion.", "The states at the Fermi level are averaged over about 0.1 eV.", "A label such as Ga1 counts that element's sites, in the structure's order.", "The formation energy is relative to fcc Au, tetragonal In and α-Ga.", "Our list of phases has no other structure of this formula, so none was compared."], "structure": {"cell": {"a": 4.289, "c": 15.953}, "sites": [["Au", "3a", 0, 0, 0], ["In", "3a", 0, 0, 0.178], ["Ga", "3a", 0, 0, 0.3955], ["Ga", "3a", 0, 0, 0.6033]], "relaxed_in": "r²SCAN", "before_relaxation": {"source": "a calculated one from the Alexandria database", "space_group": "R3m", "cell": {"a": 4.359, "c": 16.22}, "sites": [["Au", "3a", 0, 0, 0], ["In", "3a", 0, 0, 0.179], ["Ga", "3a", 0, 0, 0.3963], ["Ga", "3a", 0, 0, 0.6043]]}}, "values": {"formation_energy_eV_per_atom": -0.067, "energy_above_hull_meV_per_atom": 134, "cohesive_energy_eV_per_atom": 2.94, "band_gap_eV": 0.0, "states_at_fermi_level_per_eV_per_atom": 0.32, "unenhanced_sommerfeld_coefficient_mJ_per_K2_per_mol_of_atoms": 0.76, "density_g_per_cm3": 8.84, "volume_Å3_per_atom": 21.18, "magnetic_order": "none", "formation_energy_with_spin_orbit_eV_per_atom": -0.077, "band_gap_with_spin_orbit_eV": 0.0, "states_at_fermi_level_with_spin_orbit_per_eV_per_atom": 0.33, "dimensions_of_bonding": 3, "is_polar": true, "nearest_neighbours_Å": {"Au–Ga": 2.67, "Au–In": 2.84}, "neighbours": {"Au": "6 Ga (3 at 2.67 and 3 at 2.68 Å) and 4 In (1 at 2.84 and 3 at 3.50 Å)", "In": "4 Au (1 at 2.84 and 3 at 3.50 Å) and 7 Ga (3 at 2.88, 3 at 3.09 and 1 at 3.47 Å)", "Ga1": "3 Au at 2.67 Å, 4 In (3 at 3.09 and 1 at 3.47 Å) and 4 Ga (3 at 3.19 and 1 at 3.31 Å)", "Ga2": "3 Au at 2.68 Å, 3 In at 2.88 Å and 4 Ga (3 at 3.19 and 1 at 3.31 Å)"}, "lowest_mixture_of_other_formulas": [{"formula": "AuGa2", "space_group": "Fm-3m", "share_of_atoms": 0.375, "formation_energy_eV_per_atom": -0.225, "structure_is_from": "the Materials Project"}, {"formula": "AuIn2", "space_group": "Fm-3m", "share_of_atoms": 0.375, "formation_energy_eV_per_atom": -0.312, "structure_is_from": "the Materials Project"}, {"formula": "Ga", "share_of_atoms": 0.25}], "energy_above_that_mixture_meV_per_atom": 134}, "notes_on_the_results": {"notes": ["No moments survive from a start with parallel spins."]}, "run_times": {"relaxation_and_ground_state": ["The learned potential PET-MAD, first guess at the structure, which DFT may not use (4 atoms): 10 s on 4 vCPUs (AMD EPYC).", "r²SCAN single point, 3 runs (4 atoms): from 6 s (128 k-points, spin-polarised) to 11 s (448 k-points, spin-polarised, light settings) on 4 vCPUs (Intel Xeon), summing to 26 s.", "r²SCAN relaxation (4 atoms, 500 k-points, 5 steps): 12 s on 4 vCPUs (Intel Xeon).", "r²SCAN relaxation (4 atoms, 2,560 k-points, 6 steps): 23 s on 16 vCPUs (Intel Xeon).", "r²SCAN single point with band energies (4 atoms, 675 k-points, bands at 264 k-points): 20 s on 4 vCPUs (Intel Xeon).", "r²SCAN single point with density of states (4 atoms, 2,000 k-points): 22 s on 4 vCPUs (Intel Xeon).", "r²SCAN+SOC single point with density of states (4 atoms, 2,000 k-points): 22 s on 16 vCPUs (Intel Xeon).", "Together these used 18 vCPU-minutes."]}}